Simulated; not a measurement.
{"formula": "Bi2TeO6", "space_group": "P2_1/c", "property": "point defect", "of": {"defect": "interstitial H"}, "method": {"name": "HSE06 supercell at one k-point, with the atoms held where r²SCAN left them after a search in PBEsol, and corrected for its size", "program": "VASP 6.6.1, with our DFT code for the band gap and the permittivities, and pydefect 0.10.1 for the correction"}, "notes": ["Charges from +1 to −3 were calculated, in a supercell of 72 atoms whose images lie 10.9 Å apart. There, at one mean-value k-point, away from Γ, VASP relaxed 17 defect structures with PBEsol, and then, with r²SCAN, the best at each charge that the defect held. A relaxation stops, often at its first step in the second functional, once it is predicted to gain under 4 meV more in the first or 8 meV in the second, and that gain is counted. One that runs out of steps may have up to 50 meV left. The size correction (after Kumagai and Oba) uses a static permittivity of 11.3 to 17.4 by axis.", "Only its likeliest places were calculated, so a lower one may have been missed. Only the nearest neighbours are listed, so longer bonds may be left out.", "In such a compound of Bi, HSE06's gap may be too wide as well as too narrow, and the levels' depths err with it.", "The remaining notes are on the crystal's structure and ground state.", "With spin–orbit coupling a gap in r²SCAN is usually too narrow, so it needn't be nearer the real one than the gap without."], "caution": "Some of these results are doubtful; see the notes after them.", "values": {"host_band_gap_eV": 4.92, "stable_charges": [1, -1], "further_charges_may_be_stable": true, "transition_levels": [{"charges": "+1/-1", "above_valence_band_eV": 3.17, "below_conduction_band_eV": 1.74}]}, "structure": {"cell": {"a": 5.453, "b": 6.813, "c": 9.426, "beta": 123.48}, "sites": [["Bi", "4e", 0.2901, 0.1055, 0.7693], ["Te", "2a", 0, 0, 0], ["O", "4e", 0.1354, 0.0913, 0.2248], ["O", "4e", 0.2648, 0.7799, 0.0977], ["O", "4e", 0.3117, 0.1455, 0.0067]], "relaxed_in": "r²SCAN", "starting_structure": "a calculated one from the Open Quantum Materials Database"}, "ground_state": {"method": "r²SCAN", "program": "our DFT code", "energy_above_hull_meV_per_atom": 27, "magnetic_order": "none"}, "notes_on_the_results": {"notes": ["VASP then ran HSE06 on six of the defect's structures and on the perfect cell, with the atoms held. Those are the states that were stable in r²SCAN or might become so, and the hybrid hasn't tested any other charge. The valence-band top is the perfect cell's highest level, moved by r²SCAN's step from its k-point to the true top, and the gap of 4.9 eV is HSE06's by our DFT code. These values leave out spin–orbit coupling, which narrows the ground state's gap by 0.40 eV.", "The study in r²SCAN has these doubts. A charge more negative than −1 would be unusual for this defect, and isn't counted. Its last electrons may be trapped on the host's atoms beside it. H is bonded at −1 as it is at +1, so it isn't a hydride there, and the two electrons are on the host. Whether a charge more negative than −1 is stable isn't known, since that turns on an energy that this method can't give. The hybrid ran only on its structures, so a level beside a charge of −3 isn't settled here either.", "As the Fermi level rises through the gap, the defect's charge seems to go from +1 to −1, then −3. (+1/−1) lies 3.17 eV above the valence-band top and 1.74 eV below the conduction-band bottom. It takes more than one electron at once (negative U), and there the charge 0 lies 0.52 eV higher. (−1/−3) isn't settled, and came out 4.65 eV above the valence-band top and 0.27 eV below the conduction-band bottom. It takes more than one electron at once (negative U), and there the charge −2 lies 1.35 eV higher.", "Counting from the valence-band top, the study from r²SCAN's energies, in the same gap, has (+1/−1) at 3.16 eV; (−1/−3) at 4.54 eV. Not all of that study's levels are settled.", "At a charge of +1, it has 1 O at 0.96 Å. At a charge of −1, it has 1 O at 0.96 Å, and one O atom has moved 1.2 Å towards it. At a charge of −3, it has 2 Bi at 2.02 to 2.10 Å, and one O atom has moved 0.8 Å off its site.", "At a charge of −3 at least one starting structure didn't settle, or rearranged the whole cell, and is left out. That near the conduction-band bottom, and at so high a charge, (−1/−3) may not lie in the gap at all, given the error of the correction for the cell's size. In r²SCAN the lowest state at a charge of −1 came from the proton's own structure, and lies 1.21 eV below the best from the other starting structures. From +1 to that state the H stays bonded to O, and one Te–O bond lengthens from 2.09 to 2.92 Å.", "The remaining notes are on the crystal's structure and ground state.", "The crystal's relaxation moved far from the starting structure.", "The crystal lies 27 meV per atom above another structure of this formula, one from our own calculations in space group P2_1/c too but with its atoms arranged differently.", "Another structure of this formula, one from the Materials Project in space group Cmce, lies 19 meV per atom below the crystal.", "Without spin–orbit coupling, a wide gap in r²SCAN of an oxide of Bi is typically within about 10% of the measured edge of absorption."], "on_the_method": {"known_error": "This sort of defect wasn't checked systematically, but donors' levels deeper than 0.1 eV were 0.3 eV from measured ones on average, and anion vacancies' 0.5 eV."}}, "run_times": {"this_property": ["Our DFT code, r²SCAN single point (18 atoms, 36 k-points): 10 s on 4 vCPUs (AMD EPYC).", "Our DFT code, HSE06 single point with band energies (18 atoms, 24 k-points, bands at 3 k-points): 87 s on 16 vCPUs (AMD EPYC).", "Our DFT code, r²SCAN single point with band energies (18 atoms, 72 k-points, bands at 4 k-points): 21 s on 4 vCPUs (AMD EPYC).", "Our DFT code, r²SCAN DFPT Γ-point phonons, permittivity and Born charges with their ground state (18 atoms, 36 k-points, further k-points of its own for the field's response): 46 s on 16 vCPUs (AMD EPYC).", "pydefect, finite-size charge corrections, 25 runs: 2 to 3 s each on 4 vCPUs, summing to 54 s.", "Its runs, timed or not, include those on the perfect crystal, and the semilocal search for the defect's structures."]}}